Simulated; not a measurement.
{"property": "formation energy and charge levels of a defect in a 2D semiconductor or insulator", "host": "monolayer MoS₂ (2H)", "formula": "MoS2", "defect": "W on a site of Mo beside an adatom of H", "symbol": "W_Mo–H_ad", "series": ["Atoms on a site of Mo, beside an adatom of H, in monolayer MoS₂, with what is put in changing", "Monolayers with W on the site of a cation beside H as an adatom, with the host changing"], "method": "Plane-wave PAW DFT in our DFT code, on a free-standing monolayer that repeats only in its plane, with no symmetry and no vibrations. r²SCAN+rVV10 made 111 rough relaxations in a cell of 48 sites at one k-point, from different sites, remade bonds, random moves and net spins, and from the lowest neutral shapes among 120 relaxations in the learned potential PET-MAD and in another. r²SCAN+rVV10 relaxed the lowest few at each charge in the main cell of 108 sites at Γ, and HSE06, which has no dispersion here, relaxed the lowest few of those, and each charge's shape at the next. r²SCAN+rVV10 also tried HSE06's lowest. rev-vdW-DF2 relaxed only r²SCAN+rVV10's lowest, or failing that HSE06's. Each of these three functionals has its own lattice, which is held. Forces were brought under 0.025 eV/Å. The charges from −2 to +2 were tried. The screened hybrid is a single point on HSE06's structure. It is r²SCAN with a share of exact exchange that follows the sheet's calculated screening, from 6% at short range to 100% at long range. Spin–orbit coupling is only in the values that name it, which are single points with any moment along the normal. Each listed charge's lowest state in the main cell was tested by our DFT code's search for lower electronic states. A charged cell is corrected to a lone defect by our own form of the dielectric-slab correction (after Komsa and others, Phys. Rev. X 4, 031044), with r²SCAN+rVV10's static polarisabilities and the far atoms' potentials.", "lab_check_and_known_error": "This kind missed its lab check for levels, sites and ionisation energies, and passed it for the type of doping. The levels were measured by tunnelling in Mo and W dichalcogenides on substrates, while these sheets are free, and are themselves uncertain by 0.1 to 0.35 eV. With spin–orbit shifts added, HSE06's one-electron levels missed 21 measured depths by 0.30 eV on average (14% of the gap, against a mark of 10%), mostly by being shallower, and ordered 87% of clearly different pairs rightly. Its charge transition levels missed 12 by 0.29 eV (15%), the screened hybrid's by 0.27 (14%), and both ordered only 55% rightly. HSE06 had the measured type of doping in 24 of 26 cases, and the site, shape or spin in 10 of 14, some of them measured on thicker crystals, and two hosts' ionisation energies missed by 3% on average. Before doubtful measurements were set aside those were 25 of 29, 10 of 15 and, for three hosts, 6%. No formation energy was checked against a measurement. In r²SCAN+rVV10, and mostly in Mo and W dichalcogenides, a cell about twice as large moved formation energies and levels by 0.02 eV on average (under 1% of the mean energy or gap), though a shallow carrier's can move by 0.2. In that functional VASP repeated 49 formation energies to 0.02 eV on average (0.7% of their mean size), and 99 levels to under 0.01 eV (0.3% of the gap). In 59 cases from across this kind, a search with three times the starts found an HSE06 state that was over 0.1 eV lower (4% of a typical gap) at 10 of 195 charges, by up to 0.85 eV, though at none in a Mo or W dichalcogenide.", "definitions": "A defect counts as named while its guests stay near their sites and no other atom leaves its own by most of a bond. Other defects of the same atoms, such as swaps, weren't searched in full. Charge transition levels are thermodynamic, between the lowest shapes and spins found at each charge, and include the weakly screened energy of charging a sheet in vacuum. Of the band gaps, only the screened hybrid's and G₀W₀'s have that energy too, so a level just beyond another method's edge (a negative depth) can be inside a free sheet's gap. The screened hybrid's depths can be a few tenths of an eV too large, as its gap is mostly wider than G₀W₀'s and lacks spin–orbit coupling. A substrate or a dielectric would narrow the gap, and make donors and acceptors shallower. A carrier spreads over the cell if its mean weight on the outer half of the atoms is over 60% of that on all. A charge that is only such a carrier isn't counted, and a method that doesn't hold a charge has no value for its levels. A defect that is positive at mid-gap acts as a donor, and one that is negative as an acceptor, while a neutral one may still be a deep trap. There two charges are given where a level lies within 0.1 eV, and a neutral defect's spread carrier counts as given up. The screening length is 2π times the in-plane polarisability. One-electron levels are Kohn–Sham eigenvalues above that method's valence band, aligned by the far atoms with no charge correction. They're among the ten bands on either side of the last filled one, less those that spread over the cell. Without spin or spin–orbit coupling each holds two electrons. HSE06's solid reservoirs have r²SCAN+rVV10's cells, which are scaled to its own minimum unless they hold layers, chains or molecules. In a limit that is rich in one of the host's elements, the monolayer sets the other's, and no further compound is considered. A method in which the monolayer is unstable against its elements has no such limits. Heights count from the bent sheet, and nearest atoms are in Å from the defect's middle, with z along the normal. Moments are Hirshfeld's. A small v is a vacancy.", "notes": ["At the charge +2, r²SCAN+rVV10 didn't hold a further hole at the defect.", "At the charge -2, r²SCAN+rVV10 didn't hold a further electron at the defect.", "In HSE06 the charge -1 is stable over less than 0.15 eV, which is within the method's error."], "host_values": {"lattice_constants_Å": {"HSE06": [3.15], "r²SCAN+rVV10": [3.172], "rev-vdW-DF2": [3.17]}, "bonds_in_HSE06_Å": {"Mo–S": [2.39]}, "band_gap_eV": {"HSE06": 2.22, "screened hybrid": 2.75, "r²SCAN+rVV10": 1.77, "rev-vdW-DF2": 1.73, "r²SCAN+rVV10 with spin–orbit coupling": 1.73, "G₀W₀ from r²SCAN, on HSE06's structure": 2.49}, "valence_band_from_the_vacuum_eV": {"HSE06": -6.38, "screened hybrid": -6.66, "r²SCAN+rVV10": -6.16, "rev-vdW-DF2": -6.16, "r²SCAN+rVV10 with spin–orbit coupling": -6.12}, "static_screening_length_in_r²SCAN+rVV10_Å": 42.2, "formation_energy_eV_per_formula_unit": {"HSE06": -2.92, "r²SCAN+rVV10": -2.78, "rev-vdW-DF2": -2.68}}, "formation_energy_when_neutral_eV": {"from bcc W, H₂ gas and bcc Mo": {"HSE06": 1.76, "r²SCAN+rVV10": 1.79, "rev-vdW-DF2": 1.8}, "on the two limits": "They are lower bounds, since a guest's own compounds with the host's elements may form first, which can raise them by several eV.", "Mo-rich, with W from bcc W and H from H₂ gas": {"HSE06": 1.76, "r²SCAN+rVV10": 1.79, "rev-vdW-DF2": 1.8}, "S-rich, with W from bcc W and H from H₂ gas": {"HSE06": -1.16, "r²SCAN+rVV10": -0.99, "rev-vdW-DF2": -0.87}}, "energy_to_part_it_into_its_two_neutral_defects_eV": {"HSE06": 0.0, "r²SCAN+rVV10": 0.0, "rev-vdW-DF2": 0.0}, "charge_with_the_Fermi_level_at_mid_gap": {"HSE06": "+1", "screened hybrid": "+1", "r²SCAN+rVV10": "+1", "rev-vdW-DF2": "+1 or 0"}, "charges_stable_within_the_gap": {"HSE06": [1, 0, -1], "screened hybrid": [1, 0, -1]}, "charge_transition_levels": [{"transition": "(+1/0)", "from_the_vacuum_eV": {"HSE06": -5.13, "screened hybrid": -5.17, "r²SCAN+rVV10": -5.17, "rev-vdW-DF2": -5.21, "r²SCAN+rVV10 with spin–orbit coupling": -5.18}, "above_the_valence_band_eV": {"HSE06": 1.25, "screened hybrid": 1.49, "r²SCAN+rVV10": 0.99, "rev-vdW-DF2": 0.95, "r²SCAN+rVV10 with spin–orbit coupling": 0.95}, "below_the_conduction_band_eV": {"HSE06": 0.97, "screened hybrid": 1.27, "r²SCAN+rVV10": 0.78, "rev-vdW-DF2": 0.78, "r²SCAN+rVV10 with spin–orbit coupling": 0.78}}, {"transition": "(0/-1)", "from_the_vacuum_eV": {"HSE06": -4.25, "screened hybrid": -4.27, "r²SCAN+rVV10": -4.33, "rev-vdW-DF2": -4.51, "r²SCAN+rVV10 with spin–orbit coupling": -4.33}, "above_the_valence_band_eV": {"HSE06": 2.13, "screened hybrid": 2.39, "r²SCAN+rVV10": 1.83, "rev-vdW-DF2": 1.65, "r²SCAN+rVV10 with spin–orbit coupling": 1.8}, "below_the_conduction_band_eV": {"HSE06": 0.09, "screened hybrid": 0.37, "r²SCAN+rVV10": -0.06, "rev-vdW-DF2": 0.08, "r²SCAN+rVV10 with spin–orbit coupling": -0.07}}], "agreement_of_the_methods": "HSE06, r²SCAN+rVV10 and rev-vdW-DF2 agree on the sign of the formation energy from the elements, and span 0.04 eV, or 2% of the largest. HSE06, screened hybrid, r²SCAN+rVV10 and rev-vdW-DF2 agree on its charge at mid-gap, though a level lies close to there. From the vacuum, the 4 functionals' (+1/0) levels span 0.08 eV, or 4% of HSE06's gap. From the vacuum, the 4 functionals' (0/-1) levels span 0.26 eV, or 12% of HSE06's gap.", "states": [{"charge": 1, "method": "HSE06", "net_spin_μB": 0, "structure": "One W lies 0.06 Å sideways from a site of Mo, with 6 S at 2.38 (×3) and 2.39 (×3) Å and 6 Mo at 3.11 (×2), 3.15 (×2) and 3.25 (×2) Å. One H lies 1.26 Å beyond the sheet's outer plane of atoms, in line with a site of S along the normal, with 1 S at 1.35 Å. The W and the H are 3.35 Å apart.", "Bader_charges_e": ["W +1.48", "H +0.11"], "one_electron_levels_in_the_gap_eV": {"HSE06": [], "r²SCAN+rVV10 with spin–orbit coupling": []}, "charge_correction_eV": 0.81, "nearest_atoms": ["W 0.00 -0.92 0.01", "H 0.00 0.92 2.81", "S 0.00 0.96 1.46", "S 0.00 0.96 -1.49", "S 1.58 -1.79 -1.55", "S -1.58 -1.78 -1.55", "S 1.59 -1.80 1.57", "S -1.59 -1.80 1.57", "Mo 1.57 -3.61 0.01", "Mo -1.58 -3.61 0.01", "Mo -3.16 -0.86 0.01", "Mo 3.15 -0.86 0.01", "Mo 1.62 1.89 0.02", "Mo -1.63 1.89 0.02", "S 3.18 0.95 1.57", "S -3.19 0.95 1.57", "S 1.59 3.71 1.57", "S -1.59 3.71 1.57"]}, {"charge": 0, "method": "HSE06", "net_spin_μB": 1, "structure": "One W lies on a site of Mo, with 6 S at 2.39 Å and 6 Mo at 3.15 Å. One H lies 1.11 Å beyond the sheet's outer plane of atoms, leaning from its nearest atom, with 1 S at 1.38 Å. The W and the H are 3.67 Å apart.", "largest_moments_μB": ["Mo 0.67", "S 0.11", "H 0.07"], "Bader_charges_e": ["W +1.50", "H +0.03"], "one_electron_levels_in_the_gap_eV": {"HSE06": ["0.63: up, filled, 55% on Mo, 36% on S, 8% on H", "2.09: down, empty, 56% on Mo, 36% on S, 8% on H"], "r²SCAN+rVV10 with spin–orbit coupling": ["0.73: filled", "1.56: empty"]}, "nearest_atoms": ["W 1.09 -0.63 0.03", "H -1.09 0.63 2.70", "S -1.96 1.13 1.75", "S 1.07 1.20 -1.51", "S -0.50 -1.53 -1.51", "S 2.65 -1.53 -1.54", "S 2.68 -1.54 1.57", "S 1.12 1.19 1.58", "S -0.47 -1.57 1.58", "Mo -0.48 2.10 0.07", "Mo -2.06 -0.63 0.07", "Mo 2.66 -3.36 0.01", "Mo 4.24 -0.62 0.01", "Mo 2.67 2.10 0.02", "Mo -0.49 -3.37 0.02", "S -3.66 -1.54 1.58", "S -0.49 3.94 1.58"], "next_states_found": [{"higher_by_eV": {"HSE06": 0.03}, "net_spin_μB": 1, "structure": "One W lies on a site of Mo, with 6 S at 2.39 (×5) and 2.44 Å and 6 Mo at 3.15 (×5) and 3.22 Å. One H lies 1.10 Å beyond the sheet's outer plane of atoms, leaning from its nearest atom, with 1 S at 1.38 Å. The W and the H are 3.08 Å apart."}, {"higher_by_eV": {"HSE06": 0.32}, "net_spin_μB": 1, "structure": "One W lies on a site of Mo, with 6 S at 2.38 (×5) and 2.40 Å and 6 Mo at 3.12 (×2), 3.17 (×2) and 3.28 (×2) Å. One H lies 1.21 Å beyond the sheet's outer plane of atoms, in line with a site of S along the normal, with 1 S at 1.35 Å. The W and the H are 3.31 Å apart."}]}, {"charge": -1, "method": "HSE06", "net_spin_μB": 0, "structure": "One W lies on a site of Mo, with 6 S at 2.39 Å and 6 Mo at 3.14 (×4) and 3.16 (×2) Å. One H lies 1.11 Å beyond the sheet's outer plane of atoms, leaning from its nearest atom, with 1 S at 1.40 Å. Of the host's atoms, these have drawn apart: Mo–S from 2.39 to 2.86 Å. The W and the H are 3.55 Å apart.", "Bader_charges_e": ["W +1.50", "H -0.05"], "one_electron_levels_in_the_gap_eV": {"HSE06": ["1.30: filled, 59% on Mo, 34% on S, 7% on H"], "r²SCAN+rVV10 with spin–orbit coupling": ["1.25 (×2): filled"]}, "charge_correction_eV": 0.75, "nearest_atoms": ["W 1.02 -0.59 0.05", "H -1.02 0.59 2.71", "S -1.98 1.14 1.85", "S -0.58 -1.47 -1.49", "S 0.99 1.24 -1.49", "S 2.58 -1.49 -1.53", "S 2.61 -1.50 1.58", "S 1.05 1.23 1.60", "S -0.54 -1.52 1.60", "Mo -2.12 -0.56 0.10", "Mo -0.58 2.12 0.10", "Mo 2.59 -3.32 0.02", "Mo 4.17 -0.58 0.02", "Mo 2.60 2.15 0.03", "Mo -0.56 -3.32 0.03", "S -3.75 -1.48 1.59", "S -0.59 3.99 1.58"], "next_states_found": [{"higher_by_eV": {"HSE06": 0.05}, "net_spin_μB": 0, "structure": "One W lies 0.06 Å along the normal from a site of Mo, with 6 S at 2.39 (×4), 2.42 and 2.45 Å and 6 Mo at 3.09, 3.15 and 3.18 (×4) Å. One H lies 1.11 Å beyond the sheet's outer plane of atoms, leaning from its nearest atom, with 1 S at 1.40 Å. Of the host's atoms, these have drawn apart: Mo–S from 2.39 to 2.86 Å. The W and the H are 3.08 Å apart."}]}], "lowest_neutral_shapes_of_the_search": [{"method": "r²SCAN+rVV10, roughly, in the small cell", "above_the_lowest_eV": 0.0, "net_spin_μB": 1, "structure": "One W lies on a site of Mo, with 6 S at 2.40 Å and 6 Mo at 3.17 Å. One H lies 1.11 Å beyond the sheet's outer plane of atoms, leaning from its nearest atom, with 1 S at 1.39 Å. The W and the H are 3.70 Å apart."}, {"method": "r²SCAN+rVV10, roughly, in the small cell", "above_the_lowest_eV": 0.03, "net_spin_μB": 1, "structure": "One W lies on a site of Mo, with 6 S at 2.40 (×5) and 2.44 Å and 6 Mo at 3.17 (×3), 3.18 (×2) and 3.24 Å. One H lies 1.11 Å beyond the sheet's outer plane of atoms, leaning from its nearest atom, with 1 S at 1.39 Å. The W and the H are 3.09 Å apart."}, {"method": "r²SCAN+rVV10, roughly, in the small cell", "above_the_lowest_eV": 0.32, "net_spin_μB": 1, "structure": "One W lies on a site of Mo, with 6 S at 2.40 (×4) and 2.42 (×2) Å and 6 Mo at 3.18 Å. One H lies 0.51 Å beyond the sheet's outer plane of atoms, leaning from its nearest atom, with 1 S at 1.36 Å. Of the host's atoms, these have drawn apart: Mo–S from 2.40 to 3.00 Å. The W and the H are 3.87 Å apart."}, {"method": "r²SCAN+rVV10, roughly, in the small cell", "above_the_lowest_eV": 0.36, "net_spin_μB": 1, "structure": "One W lies on a site of Mo, with 6 S at 2.39 (×5) and 2.42 Å and 6 Mo at 3.14 (×2), 3.18 (×2) and 3.30 (×2) Å. One H lies 1.22 Å beyond the sheet's outer plane of atoms, in line with a site of S along the normal, with 1 S at 1.35 Å. The W and the H are 3.32 Å apart."}], "run_times": ["r²SCAN+rVV10 single point in our DFT code (48 atoms): 16 s on 4 vCPUs (AMD EPYC).", "r²SCAN+rVV10 rough relaxations of the search, up to eight in turn, in our DFT code, 21 runs (49 atoms): 50 to 1,863 s each on 4 vCPUs (AMD EPYC, Intel Xeon).", "relaxations with a learned potential, and not DFT (49 atoms): 9 s on one shared H100.", "relaxations with the learned potential PET-MAD, and not DFT (49 atoms): 83 s on 16 vCPUs (AMD EPYC).", "r²SCAN+rVV10 single point in our DFT code, 5 runs (108 to 109 atoms): 28 to 115 s each on 16 vCPUs (AMD EPYC, Intel Xeon).", "r²SCAN+rVV10 relaxation in our DFT code, 15 runs (109 atoms): 42 to 376 s each on 16 vCPUs (AMD EPYC, Intel Xeon).", "HSE06 single point in our DFT code (108 atoms): 13 s on one H200.", "HSE06 relaxation in our DFT code, 9 runs (109 atoms): 10 to 25 s each on one H200.", "HSE06 search for a lower electronic state in our DFT code, 3 runs (109 atoms): 33 to 48 s each on one H200.", "r²SCAN+rVV10 search for a lower electronic state in our DFT code, 5 runs (109 atoms): 153 to 1,024 s each on 16 vCPUs (AMD EPYC, Intel Xeon).", "screened hybrid single point in our DFT code (108 atoms): 24 s on one H200.", "screened hybrid single point with a search for a lower electronic state in our DFT code, 3 runs (109 atoms): 35 to 83 s each on one H200.", "rev-vdW-DF2 single point in our DFT code (108 atoms): 30 s on 16 vCPUs (AMD EPYC).", "rev-vdW-DF2 relaxation with a search for a lower electronic state in our DFT code, 3 runs (109 atoms): 59 to 186 s each on 16 vCPUs (AMD EPYC, Intel Xeon).", "r²SCAN+rVV10 spin–orbit single point in our DFT code (108 atoms): 11 s on one H200.", "r²SCAN+rVV10 spin–orbit single point with a search for a lower electronic state in our DFT code, 3 runs (109 atoms): 16 to 28 s each on one H200.", "HSE06 search for a lower electronic state in our DFT code, 2 runs (109 atoms): 546 to 1,255 s each on 32 vCPUs (AMD EPYC, Intel Xeon)."]}